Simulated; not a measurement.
{"film": "amorphous Ga–Zn oxide (Ga:Zn = 1:2)", "defect": "an oxygen vacancy", "series": "Oxygen vacancies in amorphous Ga–Zn oxide (Ga:Zn = 1:2), from site to site", "method": "Plane-wave PAW DFT in our DFT code, at the one k-point (¼, ¼, ¼) and at the film's own fixed lattice. r²SCAN found the structures, with the middle of a smooth cutoff at 330 eV in the searches and then at 540 eV. HSE06, DD-PBE0 and HISS are single points at those structures, at 510 eV. DD-PBE0 has 1/ε∞ = 0.302 of exact exchange, by the film's calculated ε∞, and HISS is a double range-separated hybrid. An even number of electrons was relaxed without spin, and then tested for a lower magnetic state in r²SCAN, but in the hybrids only at saddles with a narrow gap. \"HSE06, relaxed\" is no single point, but has each structure converged again in HSE06. At each charge DFT relaxed starting structures about the site, and for a full shell that stayed there a learned potential proposed more. The lowest form at the site was taken, which needn't be the lowest in the cell. Where hops were searched, it then settled, step by step, into any lower minimum that it reaches with its electrons kept, either over less than 0.2 eV or, if that minimum is no hop away, by a way no higher than its lowest hop. Values are for the settled form unless they say otherwise. A vacancy lies at that O site of the perfect film which is left over when all O are matched to those by the least movement, so it can move while trapped electrons stay on some of the same metals. An ionised one often settles at another site, and its main level then includes that move. Annealing, which wasn't done, would let an ionised one find lower sites and the glass close up further about it, and so raise its levels. A formation energy has the Fermi level at the conduction edge, counts O from ½O₂ and H from ½H₂ at rest, and has Kumagai and Oba's correction for a charge's images. A level (q/q′) is the Fermi level at which those charges tie. Levels are counted from the same method's conduction edge in the perfect cell, with its atoms at rest, so a negative one is in the gap and a positive one in the band. That edge is at Γ, from a 2×2×2 mesh. Electrons that spread over more than a quarter of the atoms are the band's, and give no value. Atoms' shares and charges, lengths and harmonic wavenumbers are r²SCAN's. A free energy adds the ideal gas and three modes for each atom that comes or goes, and no other change in the film's vibrations or edges. To see whether the glass itself had relaxed, each full shell's form was undone, with any missing O put back in the best of up to 25 holes. A form one hop away wasn't, and may include such a gain. It's the end of one of the lowest few hops, and others may end lower. In, Ga and Zn count as bonded to O within 2.65, 2.35 and 2.5 Å, and to H within 2.45, 2.2 and 2.25. A bond to O is broken or made if it passes that by 0.15 Å on both sides. Coordinates are in Å from the O, the vacant site, the H or the middle of two H.", "film's_making": "The film is modelled by 7 cubic, periodic and stoichiometric cells of 156 atoms, with no surface and no hydrogen of their own. A learned potential cooled each from a melt, at 30 K/ps from 1,900 to 700 K, at no pressure. Most compositions were cooled more slowly, but those like this one then tend to crystallise. 1 more of this film's cells was dropped for beginning to crystallise. r²SCAN relaxed the cells to zero pressure, though a cube keeps a shear stress of about 1 GPa, and aged them: it put a vacancy (neutral, and +2) or a proton at each O, or a hydride beside each metal atom, relaxed, undid that and relaxed again, and kept any form that was over 0.04 eV lower with no O–O or metal–metal bond. A wider search can still find lower ones. A sputtered or ALD film isn't made so, and its structure may differ.", "known_errors": "At 34 sites r²SCAN's search was repeated with twice the effort and another seed. Of their 60 forms, 49 kept their energy within 0.05 eV. Seven came out lower, by up to 0.4 eV (about 30% of r²SCAN's gap), and four higher, by up to 0.75. Forms in five compositions were relaxed again in cells eight times as large, in r²SCAN at the lower cutoff and with no new search. Some bare vacancies then gave their electrons to the band, and fell by 0.4 to 1.5 eV (30% of r²SCAN's gap or more), so the small cell can hold forms that a film wouldn't. They were all three neutral ones whose filled level lay within 0.3 eV of the conduction edge, three of 13 from there to 0.7, and seven of nine at +1 within 0.6, but none of 13 deeper forms. With electrons kept at the defect, 39 levels moved by 0.05 eV (root mean square; 4% of that gap), and 81 formation energies by 0.06, but 20 others, in which more than five atoms move over 0.5 Å, by 0.18 (15%). At the same structures, 16 r²SCAN levels differed in VASP by 0.04 eV, and 40 formation energies by 0.07 (root mean squares; 3 and 5% of the gap). From each method's conduction edge, 29 levels lay on average 0.57 eV higher in r²SCAN than in the RPA with G₀W₀'s edge, and 0.40 higher in HSE06 (19 and 14% of G₀W₀'s gap). DD-PBE0's and HISS's differed from the RPA's by 2 and 5% of it (root mean squares), though their gaps are 17% wider. Where the ionised vacancy barely stays at its site, how far it settles depends on the search. ", "lab_check": "We found no measured thermodynamic level or formation energy of this defect in an amorphous film, so those and their trends with composition are unchecked. In crystalline ZnO, each method makes the vacancy deep, with no stable +1 charge, as is observed. Its filled level's depth there was 32% (1.0 eV) less than its absorption peak's energy in HSE06, which misses our bar of 0.8 eV, and 9 to 11% less in DD-PBE0 and HISS. With no bar set, 53 neutral vacancies' filled levels in amorphous InGaZnO₄ were compared with the mean optical depths of states in two sorts of transistor, which were put down to vacancies only by comparison with DFT. On average HSE06's were 17 and 31% too shallow, DD-PBE0's 36 and 13% too deep, and HISS's within 15%. HSE06's gap of amorphous InGaZnO₄ is 21% under measured ones, and DD-PBE0's and HISS's are 8 to 9% over.", "cell": {"atoms": "Ga24 Zn48 O84", "side_Å": 12.61, "film's_density_g/cm³": 5.14}, "site": "cell 3, site 113 (GaZn3), an O that was chosen at random, apart from its cell's others", "that_O_in_the_perfect_film": {"its_metals_(and_how_many_O_each_has)": "Ga at 1.92 Å (4 O), Zn at 1.96 Å (4 O), Zn at 1.99 Å (4 O), Zn at 2.09 Å (4 O)", "Bader_charge_e": -1.29, "electron's_potential_energy_over_the_mean_at_O_eV": -0.62, "atoms_within_3.5_Å_xyz": "O 0.00 0.00 0.00; Ga -0.36 1.47 -1.18; Zn 0.10 0.50 1.89; Zn -1.37 -1.42 0.27; Zn 1.70 -1.21 -0.22; O 1.05 1.55 -2.35; O -1.47 1.68 2.03; O -2.06 1.12 -1.98; O 1.36 -1.98 -1.93; O -2.08 -1.82 -1.47; O 1.20 2.36 1.71; O -0.56 3.12 -0.39; O -2.58 -1.00 1.72; O 3.28 -0.14 -0.25; O 1.94 -2.33 1.35; Zn 2.83 1.16 -1.56; Ga -0.50 3.10 1.44"}, "cell's_gap_eV": {"r²SCAN": 1.33, "HSE06": 2.56, "DD-PBE0": 3.78, "HISS": 3.45, "HSE06, relaxed": 2.59}, "calculated_static_permittivity_in_the_correction": 10.6, "charges": [{"charge": "+2", "starting_structures": "29, of which 4 went to another place or bonding", "film's_change": {"furthest_move": "O by 1.81 Å", "move_over_0.5_Å": "11 O, 10 Zn and 3 Ga", "bonds_broken": "2 Ga–O and 12 Zn–O", "bonds_made": "3 Ga–O and 7 Zn–O"}, "atoms_within_3.5_Å_xyz": "Zn -0.98 -2.24 -0.45; O 0.67 -2.13 -1.26; Zn -0.85 -0.43 2.57; Zn 2.27 1.39 -0.71; O -1.44 1.38 1.97; O 1.01 1.62 -2.16; Zn 2.26 -1.78 -0.32; O 1.31 2.17 1.42; O -2.49 -1.32 -1.06; Ga -0.63 2.35 -1.83; O 3.08 -0.09 0.06; Ga -0.44 2.78 1.44; O -2.10 1.31 -2.28; O -0.81 3.29 -0.27; O -2.54 -1.01 2.13", "formation_energy_eV": {"r²SCAN": 3.38, "HSE06": 3.66, "DD-PBE0": 4.75, "HISS": 4.58, "HSE06, relaxed": 3.69}, "of_which_the_images'_correction_in_r²SCAN_eV": 0.26}, {"charge": "+1", "starting_structures": "6, of which 1 gave electrons to the conduction band", "trapped_electrons": {"of_the_highest_filled_level": "Zn with 3 O has 20% (and gains 0.35 e), Zn with 3 O has 14% (and gains 0.19 e), Zn with 3 O has 13% (and gains 0.17 e)", "closest_of_those_metals": "Zn–Zn at 2.51 Å, against 2.91 in the perfect film"}, "film's_change": {"furthest_move": "O by 1.78 Å", "move_over_0.5_Å": "10 O, 5 Zn and 1 Ga", "bonds_broken": "8 Zn–O", "bonds_made": "2 Ga–O and 4 Zn–O"}, "trapped_electrons'_Kohn–Sham_level_eV": {"r²SCAN": -1.06, "HSE06": -1.81, "DD-PBE0": -2.92, "HISS": -2.43, "HSE06, relaxed": -1.67}, "formation_energy_eV": {"r²SCAN": 4.0, "HSE06": 4.11, "DD-PBE0": 4.68, "HISS": 4.7, "HSE06, relaxed": 4.12}, "of_which_the_images'_correction_in_r²SCAN_eV": 0.1}, {"charge": "0", "starting_structures": "34, of which 7 gave electrons to the conduction band", "trapped_electrons": {"of_the_highest_filled_level": "Zn with 3 O has 14% (and gains 0.43 e), Zn with 3 O has 14% (and gains 0.43 e), Zn with 3 O has 13% (and gains 0.33 e)", "closest_of_those_metals": "Zn–Zn at 2.40 Å, against 2.91 in the perfect film"}, "film's_change": {"furthest_move": "O by 1.36 Å", "move_over_0.5_Å": "2 O, 1 Ga and 1 Zn", "bonds_broken": "2 Zn–O", "bonds_made": "1 Ga–O"}, "atoms_within_3.5_Å_xyz": "Zn 0.11 0.16 1.68; Zn -1.10 -1.42 0.34; Zn 1.42 -1.20 0.02; O -1.42 1.39 1.94; O -2.00 -1.59 -1.36; O 1.33 -1.96 -1.77; O 1.20 2.18 1.61; O 1.01 1.55 -2.34; Ga -0.55 2.33 -1.80; O 3.06 -0.17 -0.12; Zn 2.66 1.10 -1.42; Ga -0.51 2.89 1.51; O -2.10 1.38 -2.17; O -2.80 -1.14 1.42; O -0.67 3.29 -0.26", "trapped_electrons'_Kohn–Sham_level_eV": {"r²SCAN": -1.02, "HSE06": -1.8, "DD-PBE0": -2.88, "HISS": -2.39, "HSE06, relaxed": -1.77}, "formation_energy_eV": {"r²SCAN": 3.11, "HSE06": 2.94, "DD-PBE0": 3.0, "HISS": 3.15, "HSE06, relaxed": 2.93}}], "level_(+2/0)_from_the_conduction_edge_eV": {"r²SCAN": -0.14, "HSE06": -0.36, "DD-PBE0": -0.88, "HISS": -0.72, "HSE06, relaxed": -0.38}, "stable_charge_at_the_conduction_edge,_before_any_hop": {"r²SCAN": "0", "HSE06": "0", "DD-PBE0": "0", "HISS": "0", "HSE06, relaxed": "0"}, "those_methods_agree_on_it": true, "levels_with_every_charge_at_the_chosen_site_eV": {"(+2/+1)": {"r²SCAN": 0.62, "HSE06": 0.45, "DD-PBE0": -0.07, "HISS": 0.11, "HSE06, relaxed": 0.43}, "(+1/0)": {"r²SCAN": -0.89, "HSE06": -1.17, "DD-PBE0": -1.68, "HISS": -1.55, "HSE06, relaxed": -1.19}}, "correlation_energy_U_there,_the_second_electron's_level_less_the_first's_eV": {"r²SCAN": -1.51, "HSE06": -1.63, "DD-PBE0": -1.62, "HISS": -1.66, "HSE06, relaxed": -1.62}, "notes": ["At charge +2, the film doesn't go back once the defect is undone, but in r²SCAN stays 0.54 eV over where it began.", "At charge 0, the film doesn't go back once the defect is undone, but in r²SCAN stays 0.37 eV over where it began."], "note_on_the_runs": "A run of rough relaxations has up to four, with the time of all and the steps of the longest.", "run_times": ["rough r²SCAN relaxations of a search, in our DFT code, 45 runs (155 to 156 atoms): 56 to 2,634 s each on 4 vCPUs (AMD EPYC, Intel Xeon).", "relaxations with a learned potential, and not DFT, 2 runs (155 atoms): 5 to 8 s each on one shared H100.", "r²SCAN relaxation and single point, in our DFT code, 6 runs (155 to 156 atoms): 153 to 878 s each on 8 vCPUs (AMD EPYC, Intel Xeon).", "single points in HSE06, DD-PBE0, HISS, with the search for lower states, in our DFT code, 4 runs (155 to 156 atoms): 38 to 198 s each on one H100.", "HSE06 relaxation and single point, in our DFT code, 4 runs (155 to 156 atoms): 21 to 66 s each on one H100.", "the molecule O₂ in each method, in our DFT code (2 atoms): 43 s on one H200.", "r²SCAN force constants by finite differences, in our DFT code (156 atoms): 310 s on 8 vCPUs (Intel Xeon).", "single points in r²SCAN, HSE06, DD-PBE0, HISS, with the search for lower states, in our DFT code (156 atoms): 112 s on one H100.", "single points in HSE06, with the search for lower states, in our DFT code (156 atoms): 38 s on one H100."]}